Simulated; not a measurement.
{"formula": "CaLa2RhO6", "space_group": "P2_1/c", "property": "effective masses", "method": {"name": "r²SCAN without spin–orbit coupling or phonons, as the bare bands' conductivity masses, averaged over each edge's carriers at 300 K", "program": "The DFT code and BoltzTraP2 26.3.1", "known_error": "We have no test on magnets or on bands as narrow as its electrons', whose masses depend strongly on the functional, and whose real carriers often hop as small polarons."}, "notes": ["A carrier's mass is the harmonic mean over directions.", "The distance to the next band is the least at one k-point, among the states within 0.1 eV of the edge.", "A density-of-states mass is that of one band with both spins which would hold as many carriers.", "The moments are held in their order, which a real crystal may have lost at 300 K. Another order, even of nearly the same energy, can halve or double a heavy mass.", "Coordinates of k are in the reciprocal axes of the conventional cell.", "The remaining notes are on the crystal's structure and ground state.", "r²SCAN can choose the wrong magnetic order, or give one to a crystal that really has none."], "caution": "Some of these results are doubtful; see the notes after them.", "structure": {"cell": {"a": 5.667, "b": 5.949, "c": 9.815, "beta": 124.4}, "sites": [["Ca", "2a", 0, 0, 0], ["La", "4e", 0.2678, 0.0577, 0.7502], ["Rh", "2d", 0.5, 0, 0.5], ["O", "4e", 0.1616, 0.0413, 0.2697], ["O", "4e", 0.2683, 0.6859, 0.0514], ["O", "4e", 0.3805, 0.214, 0.0638]], "relaxed_in": "r²SCAN", "starting_structure": "a calculated one from the Alexandria database"}, "values": {"electron_mass_mₑ": 19, "electron_masses_by_direction_mₑ": {"at 18° from the normal to the bc plane": 14, "at 18° from c": 22, "along b": 23}, "electron_density_of_states_mass_mₑ": 11, "effective_density_of_conduction_states_at_300_K_per_cm3": 9.2e+20, "conduction_bottom_at": "Γ", "distance_to_the_next_conduction_band_of_its_spin_eV": 0.0, "distance_to_the_conduction_bottom_of_the_other_spin_eV": 2.07, "hole_mass_mₑ": 2.5, "hole_masses_by_direction_mₑ": {"along b": 1.7, "at 23° from [101]": 2.2, "at 12° from [10−1]": 6.1}, "hole_density_of_states_mass_mₑ": 1.7, "effective_density_of_valence_states_at_300_K_per_cm3": 5.5e+19, "valence_top_at": "zone-boundary point k = (0.5, 0, 0)", "distance_to_the_next_valence_band_of_its_spin_eV": 0.08, "distance_to_the_valence_top_of_the_other_spin_eV": 0.23}, "ground_state": {"method": "r²SCAN", "program": "dft", "energy_above_hull_meV_per_atom": 2, "magnetic_order": "ferromagnetic"}, "notes_on_the_results": {"notes": ["The conduction band comes within 0.02 eV of its bottom at the zone-boundary point k = (0.5, 0, 0) too.", "HSE06 puts a band edge in another valley, so the masses may differ from these.", "The gap of these bands, 0.20 eV, is well under HSE06's, 1.66, but HSE06 can overstate the gaps of such compounds, so either may be the nearer.", "The real crystal may be a metal, without these band edges.", "The remaining notes are on the crystal's structure and ground state.", "Without a U, the gap in r²SCAN of a compound with moments on an open d shell can be several times too narrow.", "The ground state leaves out spin–orbit coupling, which is strong on Rh, and can change or remove the moments, and with them the order and any gap."]}, "run_times": {"this_property": ["r²SCAN single point with band energies, 5 runs (20 atoms, 192 k-points, spin-polarised): from 43 s (bands at 63 k-points) to 91 s (bands at 288 k-points) on 16 vCPUs (AMD EPYC), summing to 6.0 min.", "BoltzTraP2, band interpolation and Boltzmann transport (20 atoms, 8 bands, 584 irreducible k-points): 8 s on 4 vCPUs (AMD EPYC).", "Together these used 96 vCPU-minutes."]}}